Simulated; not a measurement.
{"formula": "C13H14AgBF4N2S2", "space_group": "P-1", "property": "Bader charges", "method": {"name": "r²SCAN+rVV10, with Bader's analysis of the density", "program": "our DFT code", "known_error": "In our tests on over 100 crystals, our DFT code's and VASP's mean charges of an element differed by 0.01 e in the median, and by about 0.3 e at most, in perchlorates, where our DFT code's match a calculation with all the electrons."}, "notes": ["Sites are numbered by element in the order of the structure's list, and are given only where an element's atoms differ by 0.05 e or more.", "A Bader charge is not an oxidation state: in a salt it's usually smaller, and in an alloy it also counts how the atoms share the space.", "Our own script averages the atoms' charges, and gives any maximum of the density on a bond between two like atoms of a non-metal or metalloid to those atoms.", "The remaining notes are on the crystal's structure and ground state.", "r²SCAN+rVV10 puts Cu's and Ag's filled d levels too high, so such a compound's gap is typically 0.6 to 1.1 eV too narrow, and can close."], "caution": "The crystal's structure or ground state is in some doubt; see the notes after the results.", "structure": {"cell": {"a": 9.315, "b": 10.377, "c": 9.643, "alpha": 67.37, "beta": 87.67, "gamma": 61.63}, "sites": [["Ag", "2i", 0.0913, 0.4139, 0.1812], ["B", "2i", 0.2886, 0.9697, 0.4046], ["C", "2i", 0.122, 0.6512, 0.5799], ["C", "2i", 0.1287, 0.979, 0.8261], ["C", "2i", 0.1572, 0.3953, 0.6571], ["C", "2i", 0.191, 0.0917, 0.7301], ["C", "2i", 0.2178, 0.8214, 0.8082], ["C", "2i", 0.2385, 0.6233, 0.4855], ["C", "2i", 0.2744, 0.3587, 0.5631], ["C", "2i", 0.3151, 0.4746, 0.4775], ["C", "2i", 0.2978, 0.4994, 0.9418], ["C", "2i", 0.3735, 0.229, 0.0436], ["C", "2i", 0.4219, 0.4745, 0.8529], ["C", "2i", 0.4798, 0.6787, 0.141], ["C", "2i", 0.5046, 0.8035, 0.0451], ["N", "2i", 0.0818, 0.5397, 0.6646], ["N", "2i", 0.2761, 0.3774, 0.0375], ["H", "2i", 0.005, 0.9639, 0.2095], ["H", "2i", 0.0568, 0.7657, 0.5886], ["H", "2i", 0.1512, 0.9554, 0.9464], ["H", "2i", 0.155, 0.1309, 0.6084], ["H", "2i", 0.1894, 0.8412, 0.6909], ["H", "2i", 0.2668, 0.7171, 0.4208], ["H", "2i", 0.3258, 0.0331, 0.7566], ["H", "2i", 0.3344, 0.2428, 0.5576], ["H", "2i", 0.3514, 0.7659, 0.8405], ["H", "2i", 0.3509, 0.1359, 0.1228], ["H", "2i", 0.4083, 0.4459, 0.4066], ["H", "2i", 0.3847, 0.7015, 0.211], ["H", "2i", 0.4302, 0.9236, 0.0399], ["H", "2i", 0.437, 0.5742, 0.7773], ["S", "2i", 0.0961, 0.2632, 0.7785], ["S", "2i", 0.1518, 0.6865, 0.9365], ["F", "2i", 0.1294, -0.0083, 0.4216], ["F", "2i", 0.2871, 0.1136, 0.3779], ["F", "2i", 0.3335, 0.9307, 0.2789], ["F", "2i", 0.4017, 0.8451, 0.5366]], "relaxed_in": "r²SCAN+rVV10", "starting_structure": "a measured one from the Crystallography Open Database"}, "values": {"mean_charges_e": {"Ag": 0.6, "B": 2.51, "C": 0.12, "N": -1.3, "H": 0.08, "S": 0.12, "F": -0.87}, "charges_of_unlike_sites_e": {"C1": 0.5, "C2": 0.03, "C3": 0.36, "C4": -0.1, "C5": -0.1, "C6": -0.01, "C7": 0.01, "C8": -0.02, "C9": 0.36, "C10": 0.5, "C11": 0.0, "C12": -0.02, "C13": -0.01, "H1": 0.05, "H2": 0.13, "H3": 0.01, "H4": 0.08, "H5": 0.11, "H6": 0.1, "H7": 0.06, "H8": 0.12, "H9": 0.05, "H10": 0.14, "H11": 0.08, "H12": 0.09, "H13": 0.08, "H14": 0.09}, "mean_basin_volumes_Å3": {"Ag": 22.6, "B": 1.0, "C": 9.6, "N": 12.6, "H": 5.9, "S": 24.5, "F": 15.8}}, "ground_state": {"method": "r²SCAN+rVV10", "program": "our DFT code", "energy_above_hull_meV_per_atom": 185, "magnetic_order": "none"}, "notes_on_the_results": {"notes": ["The remaining notes are on the crystal's structure and ground state.", "The crystal's relaxation moved far from the starting structure.", "Its volume ends 7% smaller and its cell's c ends 10% shorter than in the measured structure from which it began. The calculation leaves out thermal and zero-point expansion."]}, "run_times": {"this_property": ["Our DFT code, r²SCAN+rVV10 single point with Bader charges (74 atoms, 4×4×4 k-mesh): 56 s on 16 vCPUs (Intel Xeon)."]}}